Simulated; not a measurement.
{"formula": "Ba3AgNbS6", "space_group": "R-3c", "property": "relaxed structure and formation energy", "method": {"name": "r²SCAN+rVV10", "program": "dft", "known_error": "On compounds with a large volume per atom in our tests, it missed measured formation enthalpies by 0.06 eV per atom and volumes by 1.7% on average. Its competing phases and elements may have used one too. Put on one zero, their energies agreed within 0.13 meV per atom in nine of ten, but about one magnetic run in fifty ended in another state."}, "notes": ["A learned potential took the relaxation's first steps, and DFT finished it. No distortion of lower symmetry was looked for, except any that an order of spins or orbitals brings, so the crystal may be unstable against one.", "The hull is built from a list of measured and predicted phases of these elements, in the same method. Most of those were relaxed by a learned potential and then loosely by DFT, which in a few left the potential's cell as it was.", "In our tests the cohesive energies of 22 transition metals missed by 0.4 eV per atom on average, and a compound carries its elements' errors in proportion.", "The formation energy is relative to fcc Ag, bcc Ba, bcc Nb and orthorhombic S₈.", "Our list of phases has no other structure of this formula, so none was compared.", "r²SCAN+rVV10 puts Cu's and Ag's filled d levels too high, so such a compound's gap is typically 0.6 to 1.1 eV too narrow, and can close."], "structure": {"cell": {"a": 11.91, "c": 13.754}, "sites": [["Ag", "6a", 0, 0, 0.25], ["Ba", "18e", 0.3728, 0, 0.25], ["Nb", "6b", 0, 0, 0], ["S", "36f", 0.025, 0.179, 0.3937]], "relaxed_in": "r²SCAN+rVV10", "before_relaxation": {"source": "a guess, made by putting other elements into another crystal's structure, and relaxing or resizing it with learned potentials", "space_group": "R-3c", "cell": {"a": 12, "c": 13.779}, "sites": [["Ag", "6a", 0, 0, 0.25], ["Ba", "18e", 0.3745, 0, 0.25], ["Nb", "6b", 0, 0, 0], ["S", "36f", 0.0256, 0.1787, 0.3934]]}}, "values": {"formation_energy_eV_per_atom": -1.741, "energy_above_hull_meV_per_atom": 0, "cohesive_energy_eV_per_atom": 4.93, "band_gap_eV": 0.91, "gap_is_direct": false, "least_direct_gap_eV": 1.0, "density_g_per_cm3": 4.75, "volume_Å3_per_atom": 25.6, "magnetic_order": "none", "dimensions_of_bonding": 3, "is_polar": false, "nearest_neighbours_Å": {"Nb–S": 2.48, "Ag–S": 2.81, "Ba–S": 3.15}, "neighbours": {"Ag": "6 S at 2.81 Å [distorted AgS₆ trigonal prism]", "Ba": "8 S at 3.15 to 3.31 Å", "Nb": "6 S at 2.48 Å [NbS₆ octahedron]", "S": "1 Nb at 2.48 Å, 1 Ag at 2.81 Å and 4 Ba at 3.15 to 3.31 Å"}, "shortest_distances_of_other_pairs_Å": {"Ag–Nb": 3.44, "Ba–Nb": 3.93}, "lowest_mixture_of_other_formulas": [{"formula": "Ba8Nb7S24", "space_group": "P2_1/c", "share_of_atoms": 0.354, "formation_energy_eV_per_atom": -1.746, "structure_is_from": "the Materials Project"}, {"formula": "BaS", "space_group": "Fm-3m", "share_of_atoms": 0.227, "formation_energy_eV_per_atom": -2.448, "structure_is_from": "the Materials Project"}, {"formula": "BaAg2S2", "space_group": "R-3", "share_of_atoms": 0.227, "formation_energy_eV_per_atom": -1.068, "structure_is_from": "our own calculations"}, {"formula": "Ba3Nb2S9", "space_group": "P2_1/c", "share_of_atoms": 0.191, "formation_energy_eV_per_atom": -1.677, "structure_is_by_analogy": true}], "energy_above_that_mixture_meV_per_atom": -3}, "notes_on_the_results": {"notes": ["Through its 6 S, Ag shares faces with 2 Nb, edges with 9 Ba, and corners with 6 Ba. Through its 8 S, Ba shares faces with 4 Ba and 2 Nb, edges with 3 Ag and 4 Ba, and corners with 2 Ag, 4 Ba and 2 Nb. Through its 6 S, Nb shares faces with 2 Ag and 6 Ba, and corners with 6 Ba.", "The BaAg₂S₂ in the mixture lies 15 meV per atom below a measured form, which is in space group P-3m1 (COD 1509711).", "The relaxed crystal is itself among the listed phases, one built by analogy with a form of Ba₃AgUS₆.", "No moments survive from a start with parallel spins.", "The band gap is indirect, from the zone-boundary point k = (0.5, 0.5, 0) to Γ. The least direct gap lies at the zone-boundary point k = (0.5, 0.5, 0). Here k is in the reciprocal axes of the conventional cell."]}, "run_times": {"relaxation_and_ground_state": ["The learned potential PET-MAD, first guess at the structure, which DFT may not use (22 atoms): 12 s on 4 vCPUs (AMD EPYC).", "r²SCAN+rVV10 single point, 3 runs (22 atoms): from 10 s (3×3×3 k-mesh, spin-polarised) to 14 s (128 k-points) on 16 vCPUs (AMD EPYC), summing to 36 s.", "r²SCAN+rVV10 relaxation (22 atoms, 54 k-points, 5 steps): 13 s on 16 vCPUs (AMD EPYC).", "r²SCAN+rVV10 single point with band energies, 2 runs (22 atoms, 54 k-points): 14 s (bands at 35 k-points) and 15 s (bands at 21 k-points) on 16 vCPUs (AMD EPYC).", "Together these used 22 vCPU-minutes."]}}